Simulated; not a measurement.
{"material": "amorphous SiO₂/largely crystalline HfO₂ with an oxide layer of 50% Ra and 50% Zr", "family": "dipole layers between amorphous silica and largely crystalline hafnia", "design": {"dopant": "Zr", "codopant": "Ra", "share": 50}, "added_cations_1e14_per_cm2": {"Ra": 3.63, "Zr": 3.63}, "method": "Learned potentials made this structure. NEP89 quenched the two films, and PET-MAD relaxed them, and then, with every mass set to 25 u, melted the middle of the stack at 5000 K, held it at 3200 K for 4.5 ps, cooled it to 1400 K in 9 ps and then to 100 K, and relaxed it. r²SCAN at 500 eV (PAW, Γ point, dipole correction) then relaxed it for up to 12 steps, towards 0.12 eV/Å. Atoms tagged 0 stayed where the potentials put them, and those tagged 2 moved as one body. The undoped stacks' and crystalline oxides' values were calculated beforehand in the DFT code, with the same PAW files. A threshold shift is the vacuum step of a blank, which is the same stack with a layer of HfO₂, less this stack's.", "check_against_measurements": "This method missed its check: for six elements, differences between mean shifts were 0.32 V off, where 0.25 was allowed and predicting no change gives 0.44. That supports a large change's direction, and not its size. The other quantities are unchecked. No measured shift was compared for Ra. No measured shift was compared for Zr.", "limits": "There is no silicon channel, gate metal or fixed charge, and the layer was put at the interface by hand. The potentials have no explicit long-range electrostatics. PET-MAD's energies favour large dipoles more than r²SCAN's do, so it probably exaggerates differences between layers. The slab's free faces can set its gap. The melt's height is fixed by an assumed volume for each oxide, which the added thickness mostly repeats.", "note": "This is one small glass. Its step scatters from glass to glass by 0.6 to 1.2 V, depending on the layer, so only the mean of many is a prediction. A state's shares are as the DFT code divides it among the atoms, and another division would give other shares.", "zero_of_the_shifts": "The blank only adds HfO₂ to HfO₂, which should shift nothing, yet its vacuum step lies 0.26 ± 0.05 V from that of the stack with no layer, for an unknown cause. So the zero of these shifts is unsure by about that much, and those from the blank were mostly more negative than the measured ones.", "threshold_shift_of_all_cells_V": {"mean": -0.737, "standard_error": 0.071, "cells": 128, "mean_from_the_stack_with_no_layer": -0.472}, "r2SCAN": {"vacuum_step_hafnia_less_silica_eV": -0.61, "slab_gap_eV": 4.101, "highest_filled_state_shares": {"Si": 0.0, "O": 0.95, "Hf": 0.05, "Zr": 0.0, "Ra": 0.0}, "lowest_empty_state_shares": {"Si": 0.04, "O": 0.43, "Hf": 0.03, "Zr": 0.43, "Ra": 0.06}, "threshold_shift_V": -1.222, "largest_force_left_eV_per_angstrom": 0.093, "dopants": {"Ra": {"effective_coordination_number": 5.41, "oxygen_bond_angstrom": 2.779, "share_of_its_oxygens_on_Si": 0.5, "share_of_its_oxygens_on_Hf": 0.4}, "Zr": {"effective_coordination_number": 4.78, "oxygen_bond_angstrom": 2.056, "share_of_its_oxygens_on_Si": 0.39, "share_of_its_oxygens_on_Hf": 0.56}}, "Si_O_Si_bridges": 43, "oxygens_on_one_Si": 11, "O_O_bonds": 0}, "structure_from_the_learned_potentials": {"cell_angstrom": [10.5, 10.5, 30.0], "elements": "Si O O O O Si O Si O O O O O O O O Si O O O O Si Si O Si Si Si Si O O O O O O O O O Si O O O Si Si O O O Si O Si Si Si Si O O Si O O O O O O O Si Si O O Si Si O Si O O Hf O O O Hf O O Hf O Hf Hf Hf O O O Hf Hf Hf O O O O O O O O O O O Hf O Hf Hf O O O Hf Hf O Hf O Hf O O O O O Hf Hf O O O O O Hf O O O O Hf Hf O Hf O O O O O O O Hf Hf O Zr O O Ra Ra O Ra Zr O O O O O O Ra Zr O Zr O", "tags": "11111001100110100000000001110111011111111100100110011011011010110000000121211111112121121212121212212222112111111121222221222111221221112222122211111111111111111111", "positions_angstrom": [[1.164, 7.977, 12.845], [6.583, 4.252, 11.501], [8.613, 10.246, 14.612], [2.426, 5.15, 12.266], [4.064, 10.323, 10.644], [8.188, 0.898, 6.978], [1.486, 5.811, 5.329], [2.612, 10.258, 11.395], [9.129, 3.686, 10.698], [5.612, 6.841, 7.325], [10.018, 4.666, 8.588], [4.066, 4.426, 10.393], [8.637, 4.234, 13.154], [2.063, 1.444, 7.949], [8.684, 8.846, 10.596], [3.98, 1.221, 6.0], [5.26, 0.381, 6.571], [0.76, 6.857, 7.644], [5.217, 0.581, 8.172], [10.128, 4.132, 6.082], [8.543, 2.496, 7.304], [6.962, 6.324, 8.124], [1.515, 7.2, 6.238], [6.756, 0.891, 6.166], [4.861, 9.972, 9.28], [2.494, 4.63, 10.75], [10.468, 2.751, 10.758], [9.327, 8.868, 14.346], [9.312, 0.175, 6.004], [2.574, 0.707, 12.635], [8.406, 6.183, 11.318], [5.2, 6.53, 11.615], [3.102, 7.544, 6.452], [0.424, 9.054, 13.876], [3.04, 4.754, 14.83], [2.428, 8.683, 12.103], [6.277, 9.464, 9.922], [9.842, 3.222, 13.563], [1.56, 10.373, 10.169], [10.36, 1.644, 9.571], [6.327, 5.523, 9.366], [4.262, 8.116, 16.969], [1.259, 4.335, 6.042], [4.125, 8.691, 8.587], [1.738, 5.747, 9.836], [7.865, 5.227, 7.258], [2.407, 1.551, 6.319], [8.515, 8.073, 13.152], [8.151, 4.597, 11.623], [0.943, 5.465, 8.465], [9.067, 4.085, 7.337], [7.733, 9.148, 9.293], [9.477, 2.385, 14.888], [0.387, 9.993, 7.868], [9.003, 7.644, 11.634], [10.346, 2.257, 12.342], [1.448, 0.438, 5.623], [6.177, 1.356, 15.71], [1.47, 6.778, 13.928], [7.754, 7.709, 8.557], [1.481, 3.349, 10.618], [8.077, 10.421, 8.323], [5.48, 5.248, 10.738], [1.951, 5.168, 13.796], [0.643, 8.482, 5.685], [5.111, 9.277, 6.246], [0.287, 9.986, 6.245], [4.492, 8.036, 7.13], [2.027, 2.975, 5.585], [0.948, 0.635, 8.869], [1.867, 4.512, 7.545], [0.608, 4.201, 13.989], [8.439, 9.765, 23.133], [8.754, 6.273, 21.009], [4.558, 9.758, 24.619], [5.976, 2.714, 20.714], [10.134, 1.079, 20.587], [3.528, 1.195, 19.04], [3.936, 7.124, 18.397], [2.175, 6.108, 19.058], [3.849, 9.45, 18.013], [4.736, 7.992, 20.329], [0.604, 1.004, 24.23], [2.057, 10.044, 18.971], [7.324, 1.016, 22.849], [8.852, 8.038, 19.057], [7.776, 6.218, 17.264], [5.855, 1.011, 24.243], [7.527, 6.23, 19.345], [3.196, 6.25, 23.138], [3.496, 2.784, 21.053], [1.749, 9.752, 24.657], [8.792, 4.535, 19.132], [4.558, 6.253, 24.62], [3.449, 6.314, 20.866], [1.75, 6.249, 24.657], [0.739, 9.829, 20.576], [7.003, 6.265, 24.671], [1.753, 2.75, 24.656], [0.766, 6.275, 20.585], [4.608, 4.509, 22.655], [0.606, 8.002, 24.234], [4.604, 1.006, 22.658], [0.605, 4.502, 24.233], [2.204, 2.797, 19.497], [2.987, 8.109, 15.91], [4.561, 2.761, 24.612], [7.969, 2.753, 17.278], [7.515, 2.796, 19.294], [10.214, 8.044, 20.539], [1.409, 6.177, 17.138], [4.87, 0.975, 20.563], [3.522, 4.382, 18.973], [10.152, 4.521, 20.614], [9.851, 1.016, 22.646], [0.791, 2.793, 20.966], [9.855, 8.01, 22.65], [4.608, 8.001, 22.661], [9.808, 9.765, 24.604], [5.855, 4.512, 24.245], [8.441, 6.265, 23.138], [3.438, 9.649, 20.802], [7.326, 8.013, 22.853], [7.004, 2.763, 24.665], [7.001, 9.763, 24.662], [6.153, 1.04, 18.785], [4.884, 4.536, 20.535], [5.988, 9.713, 20.629], [2.077, 1.002, 22.842], [9.809, 6.26, 24.612], [8.735, 2.811, 20.999], [8.439, 2.766, 23.134], [3.194, 9.752, 23.14], [8.764, 9.735, 21.029], [7.596, 9.798, 19.357], [1.297, 8.066, 18.815], [9.853, 4.513, 22.649], [2.082, 8.0, 22.848], [7.326, 4.518, 22.854], [2.078, 4.501, 22.843], [8.695, 1.033, 19.206], [9.812, 2.761, 24.606], [5.857, 8.009, 24.247], [3.194, 2.753, 23.135], [5.374, 9.29, 16.229], [1.059, 8.03, 16.537], [0.97, 4.336, 18.943], [3.606, 1.891, 16.46], [4.878, 8.126, 13.391], [1.708, 1.186, 14.951], [0.958, 1.291, 18.927], [9.797, 4.615, 16.679], [4.871, 0.635, 17.173], [0.116, 7.508, 11.73], [6.279, 4.526, 18.992], [5.975, 6.375, 20.681], [9.438, 7.953, 15.706], [5.379, 6.99, 16.247], [6.384, 8.076, 18.686], [4.93, 4.336, 16.471], [8.028, 1.143, 16.058], [1.229, 9.928, 17.052], [7.164, 8.021, 16.766], [7.834, 9.937, 17.245]]}, "structure_after_r2SCAN": {"cell_angstrom": [10.5, 10.5, 30.0], "elements": "Si O O O O Si O Si O O O O O O O O Si O O O O Si Si O Si Si Si Si O O O O O O O O O Si O O O Si Si O O O Si O Si Si Si Si O O Si O O O O O O O Si Si O O Si Si O Si O O Hf O O O Hf O O Hf O Hf Hf Hf O O O Hf Hf Hf O O O O O O O O O O O Hf O Hf Hf O O O Hf Hf O Hf O Hf O O O O O Hf Hf O O O O O Hf O O O O Hf Hf O Hf O O O O O O O Hf Hf O Zr O O Ra Ra O Ra Zr O O O O O O Ra Zr O Zr O", "tags": "11111001100110100000000001110111011111111100100110011011011010110000000121211111112121121212121212212222112111111121222221222111221221112222122211111111111111111111", "positions_angstrom": [[1.259, 8.09, 12.777], [6.564, 4.292, 11.482], [8.692, 10.492, 14.438], [2.555, 5.158, 12.24], [4.095, 10.393, 10.616], [8.188, 0.898, 6.978], [1.486, 5.811, 5.329], [2.648, 10.336, 11.37], [9.13, 3.733, 10.681], [5.612, 6.841, 7.325], [10.018, 4.666, 8.588], [4.087, 4.493, 10.317], [8.534, 4.171, 13.146], [2.063, 1.444, 7.949], [8.709, 8.856, 10.579], [3.98, 1.221, 6.0], [5.26, 0.381, 6.571], [0.76, 6.857, 7.644], [5.217, 0.581, 8.172], [10.128, 4.132, 6.082], [8.543, 2.496, 7.304], [6.962, 6.324, 8.124], [1.515, 7.2, 6.238], [6.756, 0.891, 6.166], [4.861, 9.972, 9.28], [2.526, 4.671, 10.724], [10.481, 2.802, 10.731], [9.446, 9.126, 14.229], [9.312, 0.175, 6.004], [2.664, 0.828, 12.566], [8.442, 6.215, 11.383], [5.223, 6.592, 11.627], [3.102, 7.544, 6.452], [0.527, 9.229, 13.727], [2.874, 4.676, 14.858], [2.518, 8.776, 12.028], [6.28, 9.451, 9.91], [9.89, 3.344, 13.492], [1.576, 10.397, 10.156], [10.373, 1.673, 9.554], [6.351, 5.553, 9.376], [4.478, 8.462, 16.743], [1.259, 4.335, 6.042], [4.125, 8.691, 8.587], [1.741, 5.784, 9.821], [7.865, 5.227, 7.258], [2.407, 1.551, 6.319], [8.598, 8.204, 13.135], [8.132, 4.619, 11.621], [0.943, 5.465, 8.465], [9.067, 4.085, 7.337], [7.742, 9.144, 9.294], [9.742, 2.566, 14.879], [0.387, 9.993, 7.868], [9.069, 7.68, 11.646], [10.389, 2.328, 12.311], [1.448, 0.438, 5.623], [6.4, 1.719, 15.564], [1.645, 6.917, 13.84], [7.754, 7.709, 8.557], [1.494, 3.401, 10.571], [8.077, 10.421, 8.323], [5.477, 5.312, 10.743], [1.978, 5.284, 13.733], [0.643, 8.482, 5.685], [5.111, 9.277, 6.246], [0.287, 9.986, 6.245], [4.492, 8.036, 7.13], [2.027, 2.975, 5.585], [0.948, 0.635, 8.869], [1.867, 4.512, 7.545], [0.512, 4.512, 13.731], [8.76, 10.158, 22.95], [9.054, 6.654, 20.829], [4.88, 10.151, 24.436], [6.264, 3.094, 20.536], [10.411, 1.468, 20.394], [3.794, 1.528, 18.931], [4.185, 7.455, 18.153], [2.435, 6.46, 18.837], [4.099, 9.784, 17.854], [5.008, 8.37, 20.109], [0.926, 1.397, 24.047], [2.315, 10.428, 18.797], [7.645, 1.409, 22.667], [9.128, 8.418, 18.908], [7.988, 6.586, 17.098], [6.177, 1.404, 24.06], [7.8, 6.602, 19.159], [3.517, 6.642, 22.956], [3.792, 3.191, 20.875], [2.071, 10.144, 24.474], [9.057, 4.909, 18.958], [4.88, 6.646, 24.438], [3.741, 6.705, 20.675], [2.072, 6.642, 24.475], [1.026, 10.221, 20.411], [7.325, 6.658, 24.488], [2.075, 3.143, 24.474], [1.057, 6.648, 20.39], [4.93, 4.902, 22.473], [0.928, 8.395, 24.051], [4.926, 1.399, 22.475], [0.927, 4.894, 24.05], [2.493, 3.172, 19.325], [3.166, 8.476, 15.729], [4.883, 3.154, 24.43], [8.145, 3.122, 17.103], [7.782, 3.185, 19.108], [10.515, 8.422, 20.355], [1.575, 6.586, 16.995], [5.169, 1.343, 20.398], [3.793, 4.757, 18.786], [10.439, 4.9, 20.416], [10.173, 1.409, 22.463], [1.09, 3.178, 20.798], [10.177, 8.403, 22.468], [4.93, 8.394, 22.478], [10.13, 10.158, 24.421], [6.176, 4.904, 24.062], [8.763, 6.658, 22.956], [3.739, 10.01, 20.654], [7.648, 8.406, 22.67], [7.326, 3.155, 24.482], [7.322, 10.155, 24.48], [6.423, 1.39, 18.634], [5.154, 4.928, 20.33], [6.28, 10.076, 20.462], [2.399, 1.394, 22.659], [10.131, 6.652, 24.429], [9.035, 3.183, 20.813], [8.761, 3.158, 22.952], [3.516, 10.145, 22.957], [9.063, 10.139, 20.851], [7.874, 10.157, 19.185], [1.562, 8.458, 18.655], [10.174, 4.906, 22.467], [2.403, 8.393, 22.666], [7.647, 4.911, 22.672], [2.399, 4.894, 22.661], [8.974, 1.403, 18.997], [10.133, 3.154, 24.423], [6.178, 8.402, 24.065], [3.515, 3.146, 22.952], [5.571, 9.652, 16.028], [1.251, 8.438, 16.412], [1.242, 4.693, 18.757], [3.852, 2.256, 16.442], [5.106, 8.521, 13.216], [1.982, 1.695, 14.827], [1.229, 1.68, 18.766], [10.02, 4.977, 16.492], [5.121, 0.979, 17.045], [0.184, 7.554, 11.702], [6.538, 4.9, 18.812], [6.257, 6.764, 20.492], [9.602, 8.291, 15.629], [5.589, 7.346, 15.985], [6.635, 8.444, 18.503], [5.208, 4.65, 16.243], [8.232, 1.461, 15.957], [1.464, 10.333, 16.902], [7.362, 8.354, 16.558], [8.048, 10.26, 17.094]]}, "run_times": ["melt and quench of 2 cells with the learned potential PET-MAD, 64 runs (164 atoms): 1,951 to 5,797 s each on 4 vCPUs (AMD EPYC, Intel Xeon).", "r²SCAN relaxation, 128 runs (164 atoms): 260 to 1,866 s each on 16 vCPUs (AMD EPYC, Intel Xeon).", "HSE06 single point, 4 runs (164 atoms): 632 to 1,075 s each on 16 vCPUs (AMD EPYC, Intel Xeon)."]}